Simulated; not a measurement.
{"formula": "Ti2V3Fe", "space_group": "R-3m", "property": "vacancy", "of": {"defect": "V vacancy", "charge": 0}, "method": {"name": "r²SCAN supercell, relaxed in a fixed cell", "program": "dft", "known_error": "In 25 pure metals the vacancy's energy was 0.3 eV from the measured one on average and up to 1.1 eV off; no alloy or metallic compound was checked, and of magnetic compounds only two oxides, whose O vacancies were 0.3 and 0.9 eV too high."}, "notes": ["It is in an antiferromagnetic supercell of 48 atoms that repeats every 9.6 Å.", "In the compound the chemical potential of V is at most its element's, and wherever it is lower, the vacancy costs less by as much.", "The remaining notes are on the crystal's structure and ground state.", "r²SCAN puts the magnetic metals Cr, Fe and Co too low in energy beside many of their compounds, so one that has been made can seem unstable, most of all where that element is among its competing phases."], "caution": "The crystal's structure or ground state is in some doubt; see the notes after the results.", "structure": {"cell": {"a": 5.029, "c": 11.535}, "sites": [["Ti", "6c", 0, 0, 0.3749], ["V", "9d", 0.5, 0, 0.5], ["Fe", "3a", 0, 0, 0]], "relaxed_in": "r²SCAN", "starting_structure": "a guess, made by putting other elements into another crystal's structure, and relaxing or resizing it with learned potentials"}, "values": {"formation_energy_with_its_atom_put_in_its_element_eV": 2.82, "the_same_with_no_atom_moved_eV": 3.1, "element_as": "bcc V (space group Im-3m)", "change_of_net_moment_muB": 0.0}, "ground_state": {"method": "r²SCAN", "program": "dft", "energy_above_hull_meV_per_atom": 10, "magnetic_order": "antiferromagnetic", "kind_of_order_is_decided_in_this_method": false}, "notes_on_the_results": {"notes": ["Relaxing moves the nearest atoms: 2 Fe by under 0.01 Å; 4 V by 0.16 Å inwards; 2 Ti by 0.02 Å inwards.", "A learned potential (PET-OMat) gave DFT its first guess, and found no other low minimum by pushing the atoms around this vacancy.", "The remaining notes are on the crystal's structure and ground state.", "The magnetic order is undecided, since the lowest states are too close to rank with confidence. DFT often gives a metal weak moments that the real one lacks, so this one's may not be real."]}, "run_times": {"this_property": ["The learned potential PET-OMat, relaxations of a supercell with a vacancy (47 atoms, 1 defect position): 32 s on 16 vCPUs (AMD EPYC).", "r²SCAN relaxation in a fixed cell, 2 runs (3×3×3 k-mesh, spin-polarised): 1.8 min (48 atoms, 4 steps) and 3.6 min (47 atoms, 5 steps) on 16 vCPUs.", "r²SCAN single point, 3 runs (spin-polarised): from 16 s (12 atoms, 864 k-points) to 12 min (47 atoms, 6×6×6 k-mesh) on 16 vCPUs, summing to 14 min.", "r²SCAN single point (12 atoms, 108 k-points, spin-polarised): 47 s on 4 vCPUs (Intel Xeon).", "Together these used 5.4 vCPU-hours.", "Its runs, timed or not, include those on the perfect crystal, but not any shared ones behind its element's energy."]}}